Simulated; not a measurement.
{"formula": "Y(BH4)3", "space_group": "Fm-3c", "property": "point defect", "of": {"defect": "Ho on Y's site"}, "method": {"name": "HSE06 supercell at one k-point, with the atoms held where r²SCAN left them after a search in PBEsol, and corrected for its size, with the 4f electrons of Ho held in the core, as many as Ho³⁺ has", "program": "VASP 6.6.1, with our DFT code for the band gap and the permittivities, and pydefect 0.10.1 for the correction", "known_error": "This sort of defect wasn't checked systematically, but donors' levels deeper than 0.1 eV were 0.3 eV from measured ones on average, and anion vacancies' 0.5 eV; any level at which the 4f shell of Ho gains or loses an electron is missing, and so is any charge that needs one."}, "notes": ["The 4f electrons of Ho are held in the core, so any band edge, level or trapping that they would bring is left out.", "An electron that might trap itself beside it wasn't sought. This Ho has no valence electron left to give once the defect's charge is 0, so at +2 the further holes are on the host's atoms. Only the nearest neighbours are listed, so longer bonds may be left out.", "The remaining notes are on the crystal's structure and ground state.", "The gap in r²SCAN is typically 20 to 30% too narrow, by our tests."], "caution": "Some of these results are doubtful; see the notes after them.", "values": {"host_band_gap_eV": 5.89, "stable_charges": null, "transition_levels": [{"charges": "+2/0", "above_valence_band_eV": null, "below_conduction_band_eV": null}]}, "structure": {"cell": {"a": 10.993}, "sites": [["Y", "8b", 0, 0, 0], ["B", "24c", 0.25, 0, 0], ["H", "96i", 0, 0.0927, 0.1886]], "relaxed_in": "r²SCAN", "starting_structure": "a calculated one from the Open Quantum Materials Database"}, "ground_state": {"method": "r²SCAN", "program": "our DFT code", "energy_above_hull_meV_per_atom": 0, "magnetic_order": "none"}, "notes_on_the_results": {"notes": ["Charges from +2 to −2 were calculated, in a supercell of 128 atoms whose images lie 11.0 Å apart. There, at one mean-value k-point, away from Γ, VASP relaxed 17 defect structures with PBEsol, and then, with r²SCAN, the best at each charge that the defect held. A relaxation stops, often at its first step in the second functional, once it is predicted to gain under 4 meV more in the first or 8 meV in the second, and that gain is counted. One that runs out of steps may have up to 50 meV left. The size correction (after Kumagai and Oba) uses a static permittivity of 5.0.", "VASP then ran HSE06 on four of the defect's structures and on the perfect cell, with the atoms held. Those are the states that were stable in r²SCAN or might become so, and the hybrid hasn't tested any other charge. The valence-band top is the perfect cell's highest level, moved by r²SCAN's step from its k-point to the true top, and the gap of 5.9 eV is HSE06's by our DFT code.", "The study in r²SCAN has these doubts. At a charge of +2, but for the move of the valence-band top to HSE06's, holes are bound hardly more deeply than in the perfect crystal, if at all, and may lie on the host. So that charge isn't counted. Whether a charge more positive than 0 is stable isn't known, since that turns on an energy that this method can't give. The hybrid ran only on its structures, so a level beside a charge of +2 isn't settled here either.", "As the Fermi level rises through the gap, the defect's charge seems to go from +2 to 0. (+2/0) isn't settled, and came out 1.50 eV above the valence-band top and 4.39 eV below the conduction-band bottom. It takes more than one electron at once (negative U), and there the charge +1 lies 1.43 eV higher. No negative state was found to be stable in the gap.", "Counting from the valence-band top, the study from r²SCAN's energies, in the same gap, has (+2/0) at 1.40 eV. Not all of that study's levels are settled.", "At a charge of 0, it has 12 H at 2.30 Å and 6 B at 2.74 Å, where Y had 12 H at 2.31 Å and 6 B at 2.75 Å. At a charge of +2, it has 10 H at 2.15 to 2.43 Å and 5 B at 2.57 to 2.72 Å, where Y had 12 H at 2.31 Å and 6 B at 2.75 Å (of which 1 B is now 4.04 Å away and 2 H are now 3.32 Å away), and one H atom has moved 2.9 Å off its site, and two H have formed a bond of 0.86 Å.", "HSE06 often makes so wide a gap too narrow, by a few tenths of an eV or, in the widest, by over 2 eV, so levels may lie further from one edge or both than is given, and one just inside the true gap may be missed."]}, "run_times": {"this_property": ["Our DFT code, r²SCAN single point (32 atoms, 3×3×3 k-mesh): 4 s on 4 vCPUs (AMD EPYC).", "Our DFT code, HSE06 single point (32 atoms, 16 k-points): 14 s on 16 vCPUs (Intel Xeon).", "Our DFT code, r²SCAN single point with band energies (32 atoms, 4×4×4 k-mesh, bands at 4 k-points): 4 s on 4 vCPUs (AMD EPYC).", "Our DFT code, r²SCAN DFPT Γ-point phonons, permittivity and Born charges with their ground state (32 atoms, 3×3×3 k-mesh, further k-points of its own for the field's response): 15 s on 16 vCPUs (AMD EPYC).", "pydefect, finite-size charge corrections, 21 runs: 2 to 5 s each on 4 vCPUs (AMD EPYC), summing to 58 s.", "Its runs, timed or not, include those on the perfect crystal, and the semilocal search for the defect's structures."]}}